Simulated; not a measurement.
{"formula": "YbZn3O4", "space_group": "Cmmm", "property": "relaxed structure and formation energy", "method": {"name": "r²SCAN", "program": "dft", "known_error": "On oxides and halides in our tests, it missed measured formation enthalpies by 0.07 eV per atom and volumes by 1% on average. Its competing phases and elements may have used any of our builds. Put on one zero, their energies agreed within 0.13 meV per atom in nine of ten, but about one magnetic run in fifty ended in another state."}, "notes": ["A learned potential took the relaxation's first steps, and DFT finished it. No distortion of lower symmetry was looked for, except any that an order of spins or orbitals brings, so the crystal may be unstable against one.", "The values with spin–orbit coupling rest on a further run, with no atom moved and the spins started along c. All the others leave it out.", "The hull is built from a list of measured and predicted phases of these elements, in the same method. Most of those were relaxed by a learned potential and then loosely by DFT, which in a few left the potential's cell as it was.", "The states at the Fermi level are averaged over about 0.1 eV.", "A label such as Zn1 counts that element's sites, in the structure's order.", "The formation energy is relative to fcc Yb, hcp Zn and O₂ molecules.", "Our list of phases has no other structure of this formula, so none was compared.", "r²SCAN binds trivalent Yb too weakly, by about 0.6 eV for each Yb atom beyond its usual error, and divalent YbCl₂ by 0.4, in our tests against measurement. It also puts Yb's filled 4f levels too high, which narrows the gap of a compound of divalent Yb or closes it.", "r²SCAN can give a metal moments that are too large, or that the real one lacks, and can choose the wrong order."], "caution": "Some of these results are doubtful; see the notes after them.", "structure": {"cell": {"a": 6.262, "b": 8.798, "c": 3.194}, "sites": [["Yb", "2a", 0, 0, 0], ["Zn", "2b", 0.5, 0, 0], ["Zn", "4f", 0.25, 0.25, 0.5], ["O", "4h", 0.2622, 0, 0.5], ["O", "4i", 0, 0.2616, 0]], "relaxed_in": "r²SCAN", "before_relaxation": {"source": "a calculated one from the Alexandria database", "space_group": "Cmmm", "cell": {"a": 6.246, "b": 8.791, "c": 3.174}, "sites": [["Yb", "2a", 0, 0, 0], ["Zn", "2b", 0.5, 0, 0], ["Zn", "4f", 0.25, 0.25, 0.5], ["O", "4h", 0.2616, 0, 0.5], ["O", "4i", 0, 0.2587, 0]]}}, "values": {"formation_energy_eV_per_atom": -1.887, "energy_above_hull_meV_per_atom": 220, "cohesive_energy_eV_per_atom": 4.11, "band_gap_eV": 0.0, "states_at_fermi_level_per_eV_per_atom": 0.5, "unenhanced_sommerfeld_coefficient_mJ_per_K2_per_mol_of_atoms": 1.18, "density_g_per_cm3": 8.18, "volume_Å3_per_atom": 11.0, "magnetic_order": "ferromagnetic", "kind_of_order_is_decided_in_this_method": false, "net_moment_μB_per_formula_unit": 0.32, "formation_energy_with_spin_orbit_eV_per_atom": -1.89, "band_gap_with_spin_orbit_eV": 0.0, "states_at_fermi_level_with_spin_orbit_per_eV_per_atom": 0.64, "dimensions_of_bonding": 3, "is_polar": false, "nearest_neighbours_Å": {"Zn–O": 2.1, "Yb–O": 2.29}, "neighbours": {"Yb": "6 O (4 at 2.29 and 2 at 2.30 Å) [YbO₆ octahedron]", "Zn1": "6 O (2 at 2.10 and 4 at 2.18 Å) [ZnO₆ octahedron, angles 86 to 94°]", "Zn2": "6 O (2 at 2.20 and 4 at 2.24 Å) [ZnO₆ octahedron, angles 86 to 94°]", "O1": "4 Zn (2 at 2.18 and 2 at 2.20 Å) and 2 Yb at 2.29 Å", "O2": "5 Zn (1 at 2.10 and 4 at 2.24 Å) and 1 Yb at 2.30 Å"}, "shortest_distances_of_other_pairs_Å": {"Yb–Zn": 3.13, "Zn–Zn": 3.13, "Yb–Yb": 3.19}, "lowest_mixture_of_other_formulas": [{"formula": "ZnO", "space_group": "P6_3mc", "share_of_atoms": 0.625, "formation_energy_eV_per_atom": -1.636, "structure_is_from": "the Materials Project"}, {"formula": "Yb2O3", "space_group": "Ia-3", "share_of_atoms": 0.312, "formation_energy_eV_per_atom": -3.469, "structure_is_from": "the Materials Project"}, {"formula": "Zn", "share_of_atoms": 0.062}], "energy_above_that_mixture_meV_per_atom": 220}, "notes_on_the_results": {"notes": ["Through its 6 O, Yb shares edges with 2 Yb and 10 Zn, and corners with 6 Zn. Through its 6 O, Zn1 shares edges with 2 Yb and 10 Zn, and corners with 6 Yb. Through its 6 O, Zn2 shares edges with 4 Yb and 8 Zn, and corners with 6 Zn (Zn–O–Zn 175 to 176°).", "The magnetic order is undecided, since the lowest states are too close to rank with confidence.", "With an open 4f shell on Yb, the crystal may really have a gap: in our tests r²SCAN left none in NaYbS₂, to which HSE06 gave 2.2 eV."]}, "run_times": {"relaxation_and_ground_state": ["The learned potential PET-MAD, first guess at the structure, which DFT may not use (8 atoms): 24 s on 4 vCPUs (Intel Xeon).", "r²SCAN single point, 11 runs: from 6 s (8 atoms, 224 k-points, light settings) to 19 s (8 atoms, 252 k-points, spin-polarised, light settings) on 4 vCPUs (Intel Xeon), summing to 2.1 min.", "r²SCAN single point, 6 runs (spin-polarised): from 6 s (16 atoms, 160 k-points, light settings) to 24 s (16 atoms, 480 k-points) on 16 vCPUs (Intel Xeon), summing to 79 s.", "r²SCAN relaxation, 4 runs (spin-polarised): from 13 s (8 atoms, 960 k-points, 4 steps) to 28 s (16 atoms, 480 k-points, 4 steps) on 16 vCPUs (Intel Xeon), summing to 69 s.", "r²SCAN single point with band energies (8 atoms, 960 k-points, bands at 403 k-points, spin-polarised): 19 s on 16 vCPUs (Intel Xeon).", "r²SCAN single point with density of states (8 atoms, 250 k-points, 2,000-point k-mesh for the density of states, spin-polarised): 8 s on 16 vCPUs (Intel Xeon).", "r²SCAN+SOC single point with density of states (8 atoms, 250 k-points, 2,000-point k-mesh for the density of states): 36 s on 16 vCPUs (Intel Xeon).", "Together these used 66 vCPU-minutes."]}}